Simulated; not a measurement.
{"formula": "SiS2", "space_group": "I-42d", "property": "point defect", "of": {"defect": "S on Si's site"}, "method": {"name": "HSE06 supercell at one k-point, with the atoms held where r²SCAN left them after a search in PBEsol, and corrected for its size", "program": "VASP 6.6.1, with our DFT code for the band gap and the permittivities, and pydefect 0.10.1 for the correction", "known_error": "This sort of defect wasn't checked systematically, but donors' levels deeper than 0.1 eV were 0.3 eV from measured ones on average, and anion vacancies' 0.5 eV."}, "notes": ["Charges from +2 to −4 were calculated, in a supercell of 48 atoms whose images lie 11.1 Å apart. There, at one mean-value k-point, away from Γ, VASP relaxed 23 defect structures with PBEsol, and then, with r²SCAN, the best at each charge that the defect held. A relaxation stops, often at its first step in the second functional, once it is predicted to gain under 4 meV more in the first or 8 meV in the second, and that gain is counted. One that runs out of steps may have up to 50 meV left. The size correction (after Kumagai and Oba) uses a static permittivity of 6.7 to 7.7 by axis.", "Only the nearest neighbours are listed, so longer bonds may be left out.", "The remaining notes are on the crystal's structure and ground state.", "The measured crystal that matches it was made under high pressure, and may be only metastable at normal pressure.", "A real form can lie above another if it is made at high pressure or temperature. DFT can also misrank two forms, as r²SCAN puts rutile above anatase, and hcp Co above bcc.", "The gap in r²SCAN is typically 20 to 30% too narrow, by our tests."], "caution": "Some of these results are doubtful; see the notes after them.", "structure": {"cell": {"a": 5.553, "c": 8.7}, "sites": [["Si", "4a", 0, 0, 0], ["S", "8d", 0.2177, 0.25, 0.125]], "relaxed_in": "r²SCAN", "starting_structure": "a measured one from the Crystallography Open Database"}, "values": {"host_band_gap_eV": 4.2, "stable_charges": [2, 1, 0, -1, -2, -4], "transition_levels": [{"charges": "+2/+1", "above_valence_band_eV": 0.6, "below_conduction_band_eV": 3.6}, {"charges": "+1/0", "above_valence_band_eV": 1.29, "below_conduction_band_eV": 2.91}, {"charges": "0/-1", "above_valence_band_eV": 2.34, "below_conduction_band_eV": 1.86}, {"charges": "-1/-2", "above_valence_band_eV": 2.74, "below_conduction_band_eV": 1.46}, {"charges": "-2/-4", "above_valence_band_eV": 4.2, "below_conduction_band_eV": 0.0}]}, "ground_state": {"method": "r²SCAN", "program": "our DFT code", "energy_above_hull_meV_per_atom": 22, "magnetic_order": "none"}, "notes_on_the_results": {"notes": ["VASP then ran HSE06 on seven of the defect's structures and on the perfect cell, with the atoms held. Those are the states that were stable in r²SCAN or might become so, and the hybrid hasn't tested any other charge. The valence-band top is the perfect cell's highest level, moved by r²SCAN's step from its k-point to the true top, and the gap of 4.2 eV is HSE06's by our DFT code.", "As the Fermi level rises through the gap, the defect's charge goes from +2 to +1, then 0, then −1, then −2, then −4. (+2/+1) lies 0.60 eV above the valence-band top and 3.60 eV below the conduction-band bottom. (+1/0) lies 1.29 eV above the valence-band top and 2.91 eV below the conduction-band bottom. (0/−1) lies 2.34 eV above the valence-band top and 1.86 eV below the conduction-band bottom. (−1/−2) lies 2.74 eV above the valence-band top and 1.46 eV below the conduction-band bottom. (−2/−4) lies 4.20 eV above the valence-band top and 0.00 eV below the conduction-band bottom. It takes more than one electron at once (negative U), and there the charge −3 lies 0.33 eV higher.", "Counting from the valence-band top, the study from r²SCAN's energies, in the same gap, has (+2/+1) at 0.54 eV; (+1/0) at 1.24 eV; (0/−1) at 2.32 eV; (−1/−2) at 2.89 eV; (−2/−4) at 4.12 eV.", "At a charge of +2, it has 4 S at 2.08 Å, where Si had 4 S at 2.14 Å. At a charge of +1, with one unpaired electron and 60% of the atoms' spin on one S, it has 3 S at 2.09 to 2.12 Å, where Si had 4 S at 2.14 Å (of which 1 S is now 2.56 Å away). At a charge of 0, it has 4 S at 2.11 to 2.53 Å, where Si had 4 S at 2.14 Å, and lies 0.3 Å off the site. At a charge of −1, with one unpaired electron and 86% of the atoms' spin on two S, it has 2 S at 2.12 to 2.17 Å, where Si had 4 S at 2.14 Å (of which 2 S are now 2.69 to 2.76 Å away), and lies 0.5 Å off the site. At a charge of −2, it has 2 S at 2.05 to 2.16 Å, where Si had 4 S at 2.14 Å (of which 2 S are now 2.75 to 3.28 Å away), and lies 0.9 Å off the site.", "That near the conduction-band bottom, and at so high a charge, (−2/−4) may not lie in the gap at all, given the error of the correction for the cell's size.", "HSE06 often makes so wide a gap too narrow, by a few tenths of an eV or, in the widest, by over 2 eV, so levels may lie further from one edge or both than is given, and one just inside the true gap may be missed.", "The remaining notes are on the crystal's structure and ground state.", "The crystal lies 22 meV per atom above another structure of this formula, one built by analogy with a form of GeS₂, in space group P2_1/c, whose strongest bonds, judged by their lengths, form layers."]}, "run_times": {"this_property": ["Our DFT code, r²SCAN single point (6 atoms, 75 k-points): 5 s on 4 vCPUs (AMD EPYC).", "Our DFT code, HSE06 single point with band energies (6 atoms, 75 k-points, bands at 2 k-points): 17 s on 16 vCPUs (AMD EPYC).", "Our DFT code, r²SCAN single point with band energies (6 atoms, 128 k-points, bands at 4 k-points): 5 s on 4 vCPUs (AMD EPYC).", "Our DFT code, r²SCAN DFPT Γ-point phonons, permittivity and Born charges with their ground state (6 atoms, 75 k-points, further k-points of its own for the field's response): 19 s on 4 vCPUs (AMD EPYC).", "pydefect, finite-size charge corrections, 31 runs: 2 to 3 s each on 4 vCPUs (Intel Xeon), summing to 64 s.", "Its runs, timed or not, include those on the perfect crystal, and the semilocal search for the defect's structures."]}}